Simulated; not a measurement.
{"series": "CH4* → CH3* + H* on RhAl(110)", "what_changes": "the layer that covers the face", "about": "These values are gathered from the members' own records, and the series may have further members that aren't given here. A pair of members is compared in the methods that have both. The methods disagree on it if two put it in opposite orders, each by more than any stated margin, and it's otherwise too close to tell if one is within that margin. Signs are counted likewise. A percentage is null where the mean size is within the margin. Agreement between methods doesn't show that they're right.", "quantities": [{"quantity": "the top above the free molecule, in eV", "methods_and_checks": ["Plane-wave PAW DFT. rev-vdW-DF2 made the structures and vibrations, from starts that learned potentials proposed, and r²SCAN+rVV10, optB88-vdW and RPBE are single points on those structures. optB88-vdW is close kin to rev-vdW-DF2, so their agreement shows little. RPBE has no dispersion, so it binds large fragments too weakly, to the slab and to each other. A star marks what is adsorbed. Energies are electronic, with no zero-point energy unless they say so. PET-MAD ran with D3 dispersion. A covered cell keeps its whole layer, and no barrier to getting through that is counted. Against 15 barriers of small molecules on Ru, Rh, Ir and NiAl, derived from measurements (three are those of functionals that match molecular beams, one of them RPBE), the mean absolute error was 0.41 eV (46% of the mean size) in rev-vdW-DF2, 0.50 (55%) in r²SCAN+rVV10, 0.35 (39%) in optB88-vdW and 0.16 (18%) in RPBE. On average rev-vdW-DF2 put the 7 from the gas 0.56 eV (77%) too low, the 5 splittings on the surface 0.29 eV (31%) too low and the 3 recombinations 0.28 eV (22%) too high. In rev-vdW-DF2, 29 differences between them of over 0.2 eV (0.87 on average) were 58% off, and 86% had the right sign. So rev-vdW-DF2 missed our pass mark (0.2 eV and 25%, with differences under 50% off and 85% right in sign). RPBE met it. Trends between faces are barely tested. No measured case had a halogen, a precursor or a large ligand, or was on Mo or a silicide. That check is of clean faces. Among spectators only two values were checked, water's binding among O on Ru and CO's barrier to burning among O on Rh (with 0.44 of a layer, against the measured 0.5), and the mean absolute error was 0.18 eV (20% of the mean size) in rev-vdW-DF2, 0.33 (37%) in r²SCAN+rVV10, 0.18 (21%) in optB88-vdW and 0.27 (30%) in RPBE. These are too few for a pass."], "members": [{"member": "none", "rev-vdW-DF2": 0.68, "r²SCAN+rVV10": 0.62, "optB88-vdW": 0.77, "RPBE": 1.16}, {"member": "CH3*, 8 in the cell, or 7.9 a nm²", "rev-vdW-DF2": 1.82, "r²SCAN+rVV10": 1.62, "optB88-vdW": 1.86, "RPBE": 2.72}], "agreement": {"margin": 0.05, "all methods but RPBE": {"on_each_member's_sign": {"agree": 2, "disagree": 0}, "on_each_pair's_order": {"agree": 1, "disagree": 0}}, "all methods": {"on_each_member's_sign": {"agree": 2, "disagree": 0}, "on_each_pair's_order": {"agree": 1, "disagree": 0}}, "r²SCAN+rVV10 against rev-vdW-DF2": {"on_each_member's_sign": {"agree": 2, "disagree": 0}, "on_each_pair's_order": {"agree": 1, "disagree": 0}, "mean_difference": -0.13, "mean_absolute_difference_as_percent_of_the_mean_size": 10.4, "mean_absolute_difference_in_changes_between_members_as_percent_of_their_mean_size": 12.3}, "optB88-vdW against rev-vdW-DF2": {"on_each_member's_sign": {"agree": 2, "disagree": 0}, "on_each_pair's_order": {"agree": 1, "disagree": 0}, "mean_difference": 0.065, "mean_absolute_difference_as_percent_of_the_mean_size": 5.2, "mean_absolute_difference_in_changes_between_members_as_percent_of_their_mean_size": 4.4}, "RPBE against rev-vdW-DF2": {"on_each_member's_sign": {"agree": 2, "disagree": 0}, "on_each_pair's_order": {"agree": 1, "disagree": 0}, "mean_difference": 0.69, "mean_absolute_difference_as_percent_of_the_mean_size": 55.2, "mean_absolute_difference_in_changes_between_members_as_percent_of_their_mean_size": 36.8}}}]}